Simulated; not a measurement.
{"material": "amorphous SiO₂/largely crystalline HfO₂ with an oxide layer of 75% W and 25% Ge", "family": "dipole layers between amorphous silica and largely crystalline hafnia", "design": {"dopant": "W", "codopant": "Ge", "share": 25}, "added_cations_1e14_per_cm2": {"Ge": 1.81, "W": 5.44}, "method": "Learned potentials made this structure. NEP89 quenched the two films, and PET-MAD relaxed them, and then, with every mass set to 25 u, melted the middle of the stack at 5000 K, held it at 3200 K for 4.5 ps, cooled it to 1400 K in 9 ps and then to 100 K, and relaxed it. r²SCAN at 500 eV (PAW, Γ point, dipole correction) then relaxed it for up to 12 steps, towards 0.12 eV/Å. Atoms tagged 0 stayed where the potentials put them, and those tagged 2 moved as one body. The undoped stacks' and crystalline oxides' values were calculated beforehand in the DFT code, with the same PAW files. A threshold shift is the vacuum step of a blank, which is the same stack with a layer of HfO₂, less this stack's.", "check_against_measurements": "This method missed its check: for six elements, differences between mean shifts were 0.32 V off, where 0.25 was allowed and predicting no change gives 0.44. That supports a large change's direction, and not its size. The other quantities are unchecked. No measured shift was compared for Ge. No measured shift was compared for W.", "limits": "There is no silicon channel, gate metal or fixed charge, and the layer was put at the interface by hand. The potentials have no explicit long-range electrostatics. PET-MAD's energies favour large dipoles more than r²SCAN's do, so it probably exaggerates differences between layers. The slab's free faces can set its gap. The melt's height is fixed by an assumed volume for each oxide, which the added thickness mostly repeats.", "note": "This is one small glass. Its step scatters from glass to glass by 0.6 to 1.2 V, depending on the layer, so only the mean of many is a prediction. A state's shares are as the DFT code divides it among the atoms, and another division would give other shares.", "zero_of_the_shifts": "The blank only adds HfO₂ to HfO₂, which should shift nothing, yet its vacuum step lies 0.26 ± 0.05 V from that of the stack with no layer, for an unknown cause. So the zero of these shifts is unsure by about that much, and those from the blank were mostly more negative than the measured ones.", "threshold_shift_of_all_cells_V": {"mean": -0.291, "standard_error": 0.09, "cells": 120, "mean_from_the_stack_with_no_layer": -0.028}, "r2SCAN": {"vacuum_step_hafnia_less_silica_eV": -1.583, "slab_gap_eV": 3.124, "highest_filled_state_shares": {"Si": 0.0, "O": 0.97, "Hf": 0.02, "W": 0.01, "Ge": 0.0}, "lowest_empty_state_shares": {"Si": 0.0, "O": 0.39, "Hf": 0.03, "W": 0.57, "Ge": 0.0}, "threshold_shift_V": -0.33, "largest_force_left_eV_per_angstrom": 0.102, "dopants": {"Ge": {"effective_coordination_number": 4.54, "oxygen_bond_angstrom": 1.821, "share_of_its_oxygens_on_Si": 0.1, "share_of_its_oxygens_on_Hf": 0.9}, "W": {"effective_coordination_number": 4.61, "oxygen_bond_angstrom": 1.847, "share_of_its_oxygens_on_Si": 0.19, "share_of_its_oxygens_on_Hf": 0.48}}, "Si_O_Si_bridges": 44, "oxygens_on_one_Si": 8, "O_O_bonds": 0}, "structure_from_the_learned_potentials": {"cell_angstrom": [10.5, 10.5, 30.0], "elements": "Si Si O O O O Si Si O Si Si Si O O Si O O O O O Si Si Si O Si Si O O Si Si O Si O O O O O Si Si O O O O O O O O O O O Si O Si O O O Si O O O Si O O O O O O O O Si Si O O O O O O O O Hf Hf O Hf Hf O O Hf O O Hf Hf O O O Hf O O O O O O O Hf O O Hf Hf Hf Hf O O Hf Hf O O O Hf Hf O O O O O O Hf O O Hf Hf O O O O Hf O O Hf O O O Hf O Hf O O O O W W Ge O O O W O O O O O O O O W Ge O O O O W O O O W O", "tags": "010100010111011111010101011000001110111100011011101101011010000110011010122222112222222112211212121211111112222112212221112122121212211111221111111111111111111111111111111111", "positions_angstrom": [[0.085, 1.847, 6.166], [1.044, 8.113, 9.154], [5.733, 1.923, 8.828], [1.092, 2.323, 14.035], [9.48, 2.924, 5.534], [9.494, 8.159, 6.106], [8.336, 3.964, 6.161], [1.607, 10.122, 11.45], [6.788, 7.422, 5.876], [3.237, 1.872, 10.971], [6.837, 2.394, 9.876], [4.349, 10.036, 12.464], [6.843, 3.628, 5.587], [3.657, 6.652, 12.184], [4.84, 7.302, 11.255], [2.667, 2.806, 12.118], [4.467, 7.498, 20.462], [9.035, 2.147, 12.579], [8.656, 5.58, 6.057], [9.109, 10.098, 13.978], [0.212, 9.227, 6.457], [1.616, 3.533, 13.08], [4.4, 2.756, 8.433], [0.292, 4.112, 12.338], [8.275, 7.118, 6.538], [8.867, 7.18, 9.571], [1.192, 8.853, 10.564], [4.267, 8.167, 5.094], [3.259, 9.254, 5.844], [3.869, 7.798, 8.213], [1.657, 8.867, 5.733], [5.261, 3.991, 5.848], [4.86, 10.261, 13.974], [8.348, 5.804, 10.102], [0.406, 0.192, 12.34], [4.216, 2.88, 5.223], [6.679, 2.11, 11.454], [7.555, 1.398, 12.598], [7.17, 5.131, 10.923], [3.629, 2.962, 9.826], [1.594, 2.156, 5.616], [10.28, 0.24, 5.97], [2.362, 7.375, 8.641], [6.056, 6.212, 11.36], [2.778, 9.658, 12.464], [8.092, 7.309, 8.158], [4.619, 7.632, 9.656], [4.417, 0.905, 11.562], [8.202, 1.711, 9.284], [3.715, 9.208, 7.415], [9.431, 3.53, 11.713], [8.617, 8.305, 10.723], [5.203, 6.975, 5.773], [6.583, 4.013, 9.919], [8.313, 3.641, 7.742], [7.682, 10.415, 11.976], [5.971, 0.331, 15.012], [0.012, 2.103, 7.767], [10.435, 6.968, 9.303], [4.516, 6.73, 7.213], [3.172, 1.799, 5.894], [5.078, 5.465, 5.148], [3.427, 1.845, 7.504], [2.462, 4.751, 13.691], [9.782, 3.396, 10.092], [3.462, 0.288, 5.337], [4.916, 3.97, 7.46], [1.211, 10.106, 14.915], [8.093, 4.418, 12.07], [9.313, 2.744, 8.635], [2.961, 6.301, 13.636], [0.502, 9.185, 8.075], [9.91, 1.426, 15.798], [4.346, 4.277, 23.093], [1.87, 2.522, 24.851], [4.679, 6.027, 24.905], [9.928, 2.52, 24.905], [1.87, 6.024, 24.851], [3.856, 9.16, 16.568], [0.925, 4.333, 20.992], [3.236, 9.524, 23.378], [7.119, 9.526, 24.849], [5.824, 7.773, 24.479], [0.572, 4.269, 24.48], [4.346, 0.775, 23.094], [1.818, 7.775, 22.892], [0.571, 7.771, 24.479], [9.614, 0.907, 19.436], [6.907, 6.803, 16.459], [0.574, 0.77, 24.48], [8.487, 9.523, 23.378], [2.068, 4.582, 16.616], [7.931, 2.66, 18.813], [9.598, 0.772, 23.093], [7.799, 8.727, 17.178], [7.069, 7.77, 22.892], [6.038, 9.905, 20.778], [1.87, 9.522, 24.851], [1.828, 10.403, 17.884], [7.12, 6.026, 24.852], [2.005, 4.104, 19.33], [3.229, 9.631, 21.272], [7.649, 4.025, 20.315], [3.975, 3.174, 18.335], [9.493, 10.041, 17.348], [2.41, 7.715, 20.639], [0.132, 0.466, 21.089], [3.235, 6.026, 23.378], [5.821, 0.773, 24.48], [4.678, 9.523, 24.904], [7.116, 2.522, 24.85], [4.002, 4.13, 20.136], [3.256, 7.318, 16.726], [9.929, 6.021, 24.902], [1.819, 4.274, 22.895], [4.362, 0.593, 18.631], [8.485, 2.52, 23.379], [8.486, 6.021, 23.377], [4.676, 2.527, 24.906], [9.469, 7.7, 18.681], [5.915, 2.071, 20.1], [4.551, 6.228, 17.886], [9.596, 4.269, 23.094], [8.355, 2.426, 21.35], [3.236, 2.526, 23.378], [7.068, 0.773, 22.893], [9.19, 7.948, 15.874], [5.821, 4.275, 24.481], [0.662, 8.874, 18.185], [7.066, 4.275, 22.895], [8.056, 6.325, 21.1], [1.819, 0.776, 22.893], [9.597, 7.772, 23.09], [6.282, 7.879, 20.716], [0.515, 6.482, 20.671], [3.548, 2.483, 21.22], [7.63, 0.769, 20.34], [0.901, 9.293, 20.237], [4.347, 7.775, 23.091], [9.928, 9.521, 24.904], [4.397, 0.64, 20.627], [8.772, 9.861, 21.294], [6.009, 2.078, 17.887], [2.27, 7.646, 18.668], [1.644, 7.213, 13.866], [2.112, 0.815, 10.451], [6.855, 1.356, 14.058], [9.14, 1.413, 17.536], [0.053, 7.187, 14.918], [9.385, 6.39, 19.854], [7.693, 1.914, 16.59], [5.152, 8.792, 11.814], [10.237, 5.532, 15.07], [0.106, 0.694, 14.216], [0.266, 2.636, 17.764], [2.69, 1.834, 16.542], [9.626, 4.557, 20.118], [7.318, 0.245, 18.36], [7.973, 5.466, 18.691], [0.672, 2.382, 21.113], [7.198, 8.021, 13.263], [6.739, 7.8, 18.787], [2.043, 3.191, 17.598], [3.404, 0.252, 17.142], [9.821, 7.737, 13.238], [6.182, 4.104, 17.22], [6.821, 9.682, 15.772], [5.821, 4.913, 19.942], [8.491, 8.827, 12.554], [1.21, 7.662, 16.441], [3.836, 6.601, 14.967], [2.913, 5.629, 21.176], [6.353, 5.8, 17.786], [5.139, 1.097, 16.237]]}, "structure_after_r2SCAN": {"cell_angstrom": [10.5, 10.5, 30.0], "elements": "Si Si O O O O Si Si O Si Si Si O O Si O O O O O Si Si Si O Si Si O O Si Si O Si O O O O O Si Si O O O O O O O O O O O Si O Si O O O Si O O O Si O O O O O O O O Si Si O O O O O O O O Hf Hf O Hf Hf O O Hf O O Hf Hf O O O Hf O O O O O O O Hf O O Hf Hf Hf Hf O O Hf Hf O O O Hf Hf O O O O O O Hf O O Hf Hf O O O O Hf O O Hf O O O Hf O Hf O O O O W W Ge O O O W O O O O O O O O W Ge O O O O W O O O W O", "tags": "010100010111011111010101011000001110111100011011101101011010000110011010122222112222222112211212121211111112222112212221112122121212211111221111111111111111111111111111111111", "positions_angstrom": [[0.085, 1.847, 6.166], [1.045, 8.11, 9.143], [5.733, 1.923, 8.828], [1.18, 2.392, 14.027], [9.48, 2.924, 5.534], [9.494, 8.159, 6.106], [8.336, 3.964, 6.161], [1.729, 10.119, 11.357], [6.788, 7.422, 5.876], [3.312, 1.843, 10.908], [6.852, 2.392, 9.86], [4.471, 10.043, 12.374], [6.843, 3.628, 5.587], [3.786, 6.66, 12.083], [4.966, 7.33, 11.188], [2.678, 2.688, 12.081], [4.664, 7.59, 20.302], [9.145, 2.153, 12.525], [8.656, 5.58, 6.057], [9.26, 10.118, 13.867], [0.212, 9.227, 6.457], [1.705, 3.546, 13.013], [4.4, 2.756, 8.433], [0.387, 4.143, 12.275], [8.275, 7.118, 6.538], [8.896, 7.128, 9.536], [1.182, 8.844, 10.561], [4.267, 8.167, 5.094], [3.259, 9.254, 5.844], [3.869, 7.798, 8.213], [1.657, 8.867, 5.733], [5.261, 3.991, 5.848], [4.966, 10.282, 13.885], [8.435, 5.713, 10.017], [0.594, 0.313, 12.251], [4.216, 2.88, 5.223], [6.75, 2.12, 11.443], [7.675, 1.402, 12.534], [7.25, 5.117, 10.886], [3.655, 3.005, 9.825], [1.594, 2.156, 5.616], [10.28, 0.24, 5.97], [2.362, 7.375, 8.641], [6.196, 6.264, 11.292], [2.908, 9.628, 12.349], [8.092, 7.309, 8.158], [4.669, 7.671, 9.618], [4.527, 0.914, 11.484], [8.213, 1.705, 9.274], [3.715, 9.208, 7.415], [9.517, 3.55, 11.681], [8.626, 8.234, 10.7], [5.203, 6.975, 5.773], [6.598, 4.008, 9.918], [8.313, 3.641, 7.742], [7.789, 10.418, 11.903], [6.096, 0.342, 14.906], [0.012, 2.103, 7.767], [10.462, 6.944, 9.268], [4.516, 6.73, 7.213], [3.172, 1.799, 5.894], [5.078, 5.465, 5.148], [3.427, 1.845, 7.504], [2.616, 4.748, 13.552], [9.83, 3.385, 10.068], [3.462, 0.288, 5.337], [4.916, 3.97, 7.46], [1.36, 10.134, 14.806], [8.176, 4.429, 12.047], [9.313, 2.744, 8.635], [3.101, 6.298, 13.522], [0.502, 9.185, 8.075], [10.036, 1.461, 15.68], [4.558, 4.373, 22.9], [2.082, 2.617, 24.657], [4.891, 6.122, 24.711], [10.14, 2.615, 24.712], [2.082, 6.12, 24.658], [4.035, 9.208, 16.443], [1.145, 4.417, 20.793], [3.448, 9.619, 23.184], [7.331, 9.621, 24.656], [6.036, 7.868, 24.286], [0.784, 4.365, 24.287], [4.558, 0.87, 22.9], [2.03, 7.87, 22.699], [0.783, 7.866, 24.286], [9.791, 1.008, 19.26], [7.054, 6.866, 16.296], [0.786, 0.866, 24.287], [8.699, 9.618, 23.184], [2.245, 4.65, 16.406], [8.106, 2.739, 18.648], [9.81, 0.867, 22.899], [7.975, 8.791, 17.048], [7.281, 7.866, 22.699], [6.228, 9.982, 20.616], [2.082, 9.618, 24.657], [2.001, 10.483, 17.704], [7.332, 6.121, 24.659], [2.208, 4.204, 19.116], [3.419, 9.725, 21.088], [7.877, 4.12, 20.134], [4.173, 3.243, 18.148], [9.653, 10.094, 17.204], [2.594, 7.815, 20.445], [0.333, 0.561, 20.884], [3.447, 6.122, 23.184], [6.033, 0.868, 24.287], [4.89, 9.619, 24.711], [7.328, 2.618, 24.656], [4.2, 4.242, 19.919], [3.446, 7.364, 16.6], [10.141, 6.116, 24.709], [2.031, 4.369, 22.701], [4.512, 0.672, 18.492], [8.697, 2.616, 23.185], [8.698, 6.117, 23.184], [4.888, 2.622, 24.712], [9.652, 7.791, 18.531], [6.107, 2.131, 19.931], [4.72, 6.255, 17.755], [9.808, 4.364, 22.9], [8.566, 2.516, 21.167], [3.448, 2.621, 23.184], [7.28, 0.868, 22.7], [9.372, 7.99, 15.766], [6.033, 4.37, 24.288], [0.835, 8.949, 17.968], [7.278, 4.37, 22.701], [8.278, 6.38, 20.93], [2.031, 0.871, 22.699], [9.809, 7.868, 22.897], [6.471, 7.97, 20.551], [0.71, 6.564, 20.503], [3.756, 2.605, 21.029], [7.817, 0.856, 20.178], [1.096, 9.386, 20.03], [4.559, 7.871, 22.898], [10.14, 9.616, 24.711], [4.59, 0.735, 20.469], [8.975, 9.946, 21.112], [6.147, 2.17, 17.74], [2.447, 7.712, 18.49], [1.78, 7.21, 13.724], [2.267, 0.746, 10.309], [6.986, 1.368, 13.99], [9.273, 1.483, 17.381], [0.211, 7.211, 14.791], [9.593, 6.457, 19.666], [7.823, 1.978, 16.445], [5.308, 8.81, 11.753], [10.391, 5.559, 14.961], [0.254, 0.724, 14.107], [0.453, 2.712, 17.58], [2.871, 1.902, 16.364], [9.854, 4.623, 19.902], [7.516, 0.312, 18.207], [8.184, 5.546, 18.5], [0.898, 2.465, 20.902], [7.303, 8.039, 13.278], [6.91, 7.86, 18.625], [2.218, 3.268, 17.4], [3.586, 0.321, 16.984], [9.954, 7.763, 13.119], [6.369, 4.174, 17.047], [6.962, 9.707, 15.652], [6.04, 4.99, 19.746], [8.571, 8.824, 12.503], [1.403, 7.706, 16.28], [3.98, 6.618, 14.839], [3.114, 5.718, 20.978], [6.538, 5.859, 17.629], [5.285, 1.131, 16.124]]}, "run_times": ["melt and quench of 2 cells with the learned potential PET-MAD, 64 runs (174 atoms): 2,269 to 6,109 s each on 4 vCPUs (AMD EPYC, Intel Xeon).", "r²SCAN relaxation, 127 runs (174 atoms): 127 to 1,361 s each on 16 vCPUs (AMD EPYC, Intel Xeon).", "HSE06 single point, 4 runs (174 atoms): 421 to 807 s each on 16 vCPUs (AMD EPYC, Intel Xeon)."]}